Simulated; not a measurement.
{"material": "amorphous Zn₀.₉Y₀.₁O₀.₆₄N₀.₂₇ on GaN", "family": "amorphous insulators on GaN and silicon carbide", "design": {"channel": "GaN", "host": "Zn", "guest": "Y", "share": 0.1, "nitrogen": 0.3}, "what": "one periodic stack of amorphous Zn₀.₉Y₀.₁O₀.₆₄N₀.₂₇ and GaN(0001), with two interfaces", "formula": "Ga120Y8Zn71H18N144O56", "method": "Quenched from the melt with the learned potential PET-MAD, and partly relaxed in r²SCAN with the channel's inner planes held. The barriers use this stack's line-up, HSE06 edges for the channel, and dielectric-dependent PBE0 edges for the vibrating glass. The channel is two mirrored halves, whose backs are capped with hydrogen and face each other across a gap.", "check_against_measurements": {"summary": "Barriers for holes were compared with 18 photoemission values from three groups, mostly of simple oxides on GaN. A change of insulator within one group's values was 0.63 eV off, against 1.03 eV for predicting no change, but among the metal oxides alone it was hardly better than predicting no change. Barriers for electrons failed the same check (1.6 eV off, no better than no change), and oxynitrides, the interface's own dipole and the other properties are unchecked.", "properties": {"barrier for holes": {"bar": "missed, with an error in a change of 0.63 eV, where 0.5 was allowed and predicting no change gives 1.03", "least_change_taken_as_resolved": "0.65 eV"}}, "failed": {"barrier for electrons": "an error in a change of 1.63 eV, against a bar of 0.50 and 1.60 for predicting no change"}}, "known_limit": "Against 12 measured cases on GaN and SiC, ten of this method's conduction edges were within about 0.8 eV, as often high as low. MgO's was about 3 eV too low, and that of an oxide of Al and Ti 1.5 eV too high. So a change in the barrier for electrons between insulators was no better than predicting none.", "caveats": ["By our own rule, a cell is partly crystallised if its cations' strongest Bragg peak is over half a perfect crystal's. Glassy ones have 0.15 to 0.4 of it, and some lie between.", "The hybrid's gaps of these glasses can miss those of real films by about 2 eV either way. Silica's is 9.9 eV against a measured 8.9 (Afanas'ev and Stesmans, 2000), and MgO's barriers on GaN are 2.3 eV for holes and 0.1 for electrons, against a measured 1.2 and 2.8 (Supardan and colleagues, 2019)."], "against_photoemission": "This very pair wasn't compared. In the check's ZnO on GaN, the barrier for holes is 0.71 eV below one group's measured value. Nitrogen moves the valence edge, and this design may miss by another amount.", "quench_ps": 13.8, "partly_crystallised": false, "strongest_bragg_peak_of_the_cations": 0.257, "barriers_ev": {"electrons": -0.419, "holes": -0.486}, "r2scan_gap_at_one_k_point_ev": 1.1, "largest_force_left_ev_angstrom": 0.216, "structure_from_learned_potential": {"lattice_angstrom": [[9.567, 5.524, 0.0], [-9.567, 5.524, 0.0], [0.0, 0.0, 52.055]], "sites_fractional": [["Ga", 0.0008, 0.5058, 0.5395], ["Ga", 0.1656, 0.8346, 0.5415], ["Ga", 0.9985, 0.0005, 0.5383], ["Ga", 0.166, 0.3394, 0.5401], ["Ga", 0.3347, 0.6692, 0.541], ["Ga", 0.3308, 0.1684, 0.5388], ["Ga", 0.4968, 0.5011, 0.5384], ["Ga", 0.6658, 0.8359, 0.5388], ["Ga", 0.4979, 0.0023, 0.5381], ["Ga", 0.6665, 0.3339, 0.5402], ["Ga", 0.8336, 0.6714, 0.5384], ["Ga", 0.8312, 0.1697, 0.5378], ["N", 0.1683, 0.6705, 0.5275], ["N", 0.3303, 0.0012, 0.5271], ["N", 0.1644, 0.1693, 0.5271], ["N", 0.3327, 0.5026, 0.5266], ["N", 0.5001, 0.8361, 0.5269], ["N", 0.4993, 0.3347, 0.5271], ["N", 0.6651, 0.6685, 0.527], ["N", 0.8326, 0.0021, 0.5267], ["N", 0.6649, 0.1685, 0.5265], ["N", 0.8323, 0.5029, 0.5272], ["N", 0.0004, 0.8356, 0.5269], ["N", 0.9981, 0.3372, 0.5269], ["Ga", 0.1673, 0.6675, 0.4899], ["Ga", 0.3322, 0.9996, 0.4894], ["Ga", 0.1666, 0.1675, 0.4894], ["Ga", 0.333, 0.5005, 0.4893], ["Ga", 0.4994, 0.833, 0.4893], ["Ga", 0.5002, 0.3334, 0.4894], ["Ga", 0.6664, 0.6668, 0.4891], ["Ga", 0.8332, 0.0001, 0.489], ["Ga", 0.6663, 0.1671, 0.489], ["Ga", 0.8333, 0.5, 0.4895], ["Ga", 0.0008, 0.8336, 0.4893], ["Ga", 0.0004, 0.3344, 0.4893], ["N", 0.0, 0.5, 0.4768], ["N", 0.1667, 0.8333, 0.4768], ["N", 0.0, 0.0, 0.4768], ["N", 0.1667, 0.3333, 0.4768], ["N", 0.3333, 0.6667, 0.4768], ["N", 0.3333, 0.1667, 0.4768], ["N", 0.5, 0.5, 0.4768], ["N", 0.6667, 0.8333, 0.4768], ["N", 0.5, 0.0, 0.4768], ["N", 0.6667, 0.3333, 0.4768], ["N", 0.8333, 0.6667, 0.4768], ["N", 0.8333, 0.1667, 0.4768], ["Ga", 0.0, 0.5, 0.4392], ["Ga", 0.1667, 0.8333, 0.4392], ["Ga", 0.0, 0.0, 0.4392], ["Ga", 0.1667, 0.3333, 0.4392], ["Ga", 0.3333, 0.6667, 0.4392], ["Ga", 0.3333, 0.1667, 0.4392], ["Ga", 0.5, 0.5, 0.4392], ["Ga", 0.6667, 0.8333, 0.4392], ["Ga", 0.5, 0.0, 0.4392], ["Ga", 0.6667, 0.3333, 0.4392], ["Ga", 0.8333, 0.6667, 0.4392], ["Ga", 0.8333, 0.1667, 0.4392], ["N", 0.1667, 0.6667, 0.4269], ["N", 0.3333, 1.0, 0.4269], ["N", 0.1667, 0.1667, 0.4269], ["N", 0.3333, 0.5, 0.4269], ["N", 0.5, 0.8333, 0.4269], ["N", 0.5, 0.3333, 0.4269], ["N", 0.6667, 0.6667, 0.4269], ["N", 0.8333, 1.0, 0.4269], ["N", 0.6667, 0.1667, 0.4269], ["N", 0.8333, 0.5, 0.4269], ["N", 0.0, 0.8333, 0.4269], ["N", 1.0, 0.3333, 0.4269], ["Ga", 0.1667, 0.6667, 0.3893], ["Ga", 0.3333, 1.0, 0.3893], ["Ga", 0.1667, 0.1667, 0.3893], ["Ga", 0.3333, 0.5, 0.3893], ["Ga", 0.5, 0.8333, 0.3893], ["Ga", 0.5, 0.3333, 0.3893], ["Ga", 0.6667, 0.6667, 0.3893], ["Ga", 0.8333, 1.0, 0.3893], ["Ga", 0.6667, 0.1667, 0.3893], ["Ga", 0.8333, 0.5, 0.3893], ["Ga", 0.0, 0.8333, 0.3893], ["Ga", 1.0, 0.3333, 0.3893], ["N", 0.0, 0.5, 0.377], ["N", 0.1667, 0.8333, 0.377], ["N", 0.0, 0.0, 0.377], ["N", 0.1667, 0.3333, 0.377], ["N", 0.3333, 0.6667, 0.377], ["N", 0.3333, 0.1667, 0.377], ["N", 0.5, 0.5, 0.377], ["N", 0.6667, 0.8333, 0.377], ["N", 0.5, 0.0, 0.377], ["N", 0.6667, 0.3333, 0.377], ["N", 0.8333, 0.6667, 0.377], ["N", 0.8333, 0.1667, 0.377], ["Ga", 0.0, 0.5, 0.3394], ["Ga", 0.1667, 0.8333, 0.3394], ["Ga", 0.0, 0.0, 0.3394], ["Ga", 0.1667, 0.3333, 0.3394], ["Ga", 0.3333, 0.6667, 0.3394], ["Ga", 0.3333, 0.1667, 0.3394], ["Ga", 0.5, 0.5, 0.3394], ["Ga", 0.6667, 0.8333, 0.3394], ["Ga", 0.5, 0.0, 0.3394], ["Ga", 0.6667, 0.3333, 0.3394], ["Ga", 0.8333, 0.6667, 0.3394], ["Ga", 0.8333, 0.1667, 0.3394], ["N", 0.1667, 0.6667, 0.3271], ["N", 0.3333, 1.0, 0.3271], ["N", 0.1667, 0.1667, 0.3271], ["N", 0.3333, 0.5, 0.3271], ["N", 0.5, 0.8333, 0.3271], ["N", 0.5, 0.3333, 0.3271], ["N", 0.6667, 0.6667, 0.3271], ["N", 0.8333, 1.0, 0.3271], ["N", 0.6667, 0.1667, 0.3271], ["N", 0.8333, 0.5, 0.3271], ["N", 0.0, 0.8333, 0.3271], ["N", 1.0, 0.3333, 0.3271], ["H", 0.3333, 1.0, 0.3075], ["H", 0.1667, 0.1667, 0.3075], ["H", 0.3333, 0.5, 0.3075], ["H", 0.5, 0.8333, 0.3075], ["H", 0.6667, 0.6667, 0.3075], ["H", 0.6667, 0.1667, 0.3075], ["H", 0.8333, 0.5, 0.3075], ["H", 0.0, 0.8333, 0.3075], ["H", 1.0, 0.3333, 0.3075], ["Ga", 0.9999, 0.4978, 0.9984], ["Ga", 0.1683, 0.8317, 0.9992], ["Ga", 0.0018, 0.9995, 0.0027], ["Ga", 0.1647, 0.3315, 0.9984], ["Ga", 0.3302, 0.6634, 0.9992], ["Ga", 0.3339, 0.1641, 0.0016], ["Ga", 0.4975, 0.4954, 0.999], ["Ga", 0.6635, 0.8288, 0.0022], ["Ga", 0.5005, 0.0006, 0.9991], ["Ga", 0.6705, 0.3398, 0.9997], ["Ga", 0.8375, 0.6695, 0.9989], ["Ga", 0.8349, 0.1704, 0.0015], ["N", 0.1639, 0.6641, 0.0116], ["N", 0.3337, 0.9966, 0.0124], ["N", 0.1676, 0.1677, 0.0128], ["N", 0.332, 0.4974, 0.0121], ["N", 0.4983, 0.8327, 0.0123], ["N", 0.5017, 0.3323, 0.0123], ["N", 0.6667, 0.6636, 0.0123], ["N", 0.8317, 0.9998, 0.0124], ["N", 0.6669, 0.1694, 0.0118], ["N", 0.837, 0.5026, 0.0117], ["N", 0.0031, 0.8332, 0.0126], ["N", 0.001, 0.3345, 0.0122], ["Ga", 0.1663, 0.6662, 0.0494], ["Ga", 0.3332, 0.999, 0.0498], ["Ga", 0.1674, 0.168, 0.0502], ["Ga", 0.3333, 0.4997, 0.0494], ["Ga", 0.499, 0.8331, 0.0499], ["Ga", 0.5007, 0.3338, 0.0499], ["Ga", 0.6666, 0.6653, 0.0498], ["Ga", 0.833, 0.0001, 0.0504], ["Ga", 0.666, 0.167, 0.0497], ["Ga", 0.8343, 0.5005, 0.0495], ["Ga", 0.0005, 0.8324, 0.05], ["Ga", 0.0012, 0.3345, 0.0498], ["N", 0.0, 0.5, 0.0622], ["N", 0.1667, 0.8333, 0.0622], ["N", 0.0, 0.0, 0.0622], ["N", 0.1667, 0.3333, 0.0622], ["N", 0.3333, 0.6667, 0.0622], ["N", 0.3333, 0.1667, 0.0622], ["N", 0.5, 0.5, 0.0622], ["N", 0.6667, 0.8333, 0.0622], ["N", 0.5, 0.0, 0.0622], ["N", 0.6667, 0.3333, 0.0622], ["N", 0.8333, 0.6667, 0.0622], ["N", 0.8333, 0.1667, 0.0622], ["Ga", 0.0, 0.5, 0.0998], ["Ga", 0.1667, 0.8333, 0.0998], ["Ga", 0.0, 0.0, 0.0998], ["Ga", 0.1667, 0.3333, 0.0998], ["Ga", 0.3333, 0.6667, 0.0998], ["Ga", 0.3333, 0.1667, 0.0998], ["Ga", 0.5, 0.5, 0.0998], ["Ga", 0.6667, 0.8333, 0.0998], ["Ga", 0.5, 0.0, 0.0998], ["Ga", 0.6667, 0.3333, 0.0998], ["Ga", 0.8333, 0.6667, 0.0998], ["Ga", 0.8333, 0.1667, 0.0998], ["N", 0.1667, 0.6667, 0.1121], ["N", 0.3333, 1.0, 0.1121], ["N", 0.1667, 0.1667, 0.1121], ["N", 0.3333, 0.5, 0.1121], ["N", 0.5, 0.8333, 0.1121], ["N", 0.5, 0.3333, 0.1121], ["N", 0.6667, 0.6667, 0.1121], ["N", 0.8333, 1.0, 0.1121], ["N", 0.6667, 0.1667, 0.1121], ["N", 0.8333, 0.5, 0.1121], ["N", 0.0, 0.8333, 0.1121], ["N", 1.0, 0.3333, 0.1121], ["Ga", 0.1667, 0.6667, 0.1497], ["Ga", 0.3333, 1.0, 0.1497], ["Ga", 0.1667, 0.1667, 0.1497], ["Ga", 0.3333, 0.5, 0.1497], ["Ga", 0.5, 0.8333, 0.1497], ["Ga", 0.5, 0.3333, 0.1497], ["Ga", 0.6667, 0.6667, 0.1497], ["Ga", 0.8333, 1.0, 0.1497], ["Ga", 0.6667, 0.1667, 0.1497], ["Ga", 0.8333, 0.5, 0.1497], ["Ga", 0.0, 0.8333, 0.1497], ["Ga", 1.0, 0.3333, 0.1497], ["N", 0.0, 0.5, 0.162], ["N", 0.1667, 0.8333, 0.162], ["N", 0.0, 0.0, 0.162], ["N", 0.1667, 0.3333, 0.162], ["N", 0.3333, 0.6667, 0.162], ["N", 0.3333, 0.1667, 0.162], ["N", 0.5, 0.5, 0.162], ["N", 0.6667, 0.8333, 0.162], ["N", 0.5, 0.0, 0.162], ["N", 0.6667, 0.3333, 0.162], ["N", 0.8333, 0.6667, 0.162], ["N", 0.8333, 0.1667, 0.162], ["Ga", 0.0, 0.5, 0.1996], ["Ga", 0.1667, 0.8333, 0.1996], ["Ga", 0.0, 0.0, 0.1996], ["Ga", 0.1667, 0.3333, 0.1996], ["Ga", 0.3333, 0.6667, 0.1996], ["Ga", 0.3333, 0.1667, 0.1996], ["Ga", 0.5, 0.5, 0.1996], ["Ga", 0.6667, 0.8333, 0.1996], ["Ga", 0.5, 0.0, 0.1996], ["Ga", 0.6667, 0.3333, 0.1996], ["Ga", 0.8333, 0.6667, 0.1996], ["Ga", 0.8333, 0.1667, 0.1996], ["N", 0.1667, 0.6667, 0.2119], ["N", 0.3333, 1.0, 0.2119], ["N", 0.1667, 0.1667, 0.2119], ["N", 0.3333, 0.5, 0.2119], ["N", 0.5, 0.8333, 0.2119], ["N", 0.5, 0.3333, 0.2119], ["N", 0.6667, 0.6667, 0.2119], ["N", 0.8333, 1.0, 0.2119], ["N", 0.6667, 0.1667, 0.2119], ["N", 0.8333, 0.5, 0.2119], ["N", 0.0, 0.8333, 0.2119], ["N", 1.0, 0.3333, 0.2119], ["H", 0.3333, 1.0, 0.2315], ["H", 0.1667, 0.1667, 0.2315], ["H", 0.3333, 0.5, 0.2315], ["H", 0.5, 0.8333, 0.2315], ["H", 0.6667, 0.6667, 0.2315], ["H", 0.6667, 0.1667, 0.2315], ["H", 0.8333, 0.5, 0.2315], ["H", 0.0, 0.8333, 0.2315], ["H", 1.0, 0.3333, 0.2315], ["O", 0.6862, 0.9175, 0.6828], ["N", 0.5089, 0.0042, 0.9619], ["N", 0.7011, 0.7853, 0.7411], ["O", 0.7621, 0.6796, 0.6828], ["Y", 0.1442, 0.1615, 0.7807], ["Zn", 0.8731, 0.9355, 0.7513], ["Zn", 0.1509, 0.185, 0.6481], ["N", 0.9659, 0.5083, 0.8524], ["Y", 0.3074, 0.1655, 0.8921], ["Zn", 0.1706, 0.5123, 0.5908], ["Zn", 0.9574, 0.7224, 0.6949], ["Zn", 0.5951, 0.9975, 0.7063], ["O", 0.1448, 0.3734, 0.7718], ["Zn", 0.4965, 0.1782, 0.5894], ["Zn", 0.2267, 0.9589, 0.6501], ["Zn", 0.0501, 0.3731, 0.6446], ["N", 0.3303, 0.6616, 0.9627], ["N", 0.8437, 0.6817, 0.9624], ["Zn", 0.707, 0.7858, 0.7044], ["N", 0.1848, 0.5449, 0.6303], ["O", 0.4795, 0.1705, 0.6282], ["O", 0.9998, 0.5139, 0.5759], ["Zn", 0.2471, 0.6817, 0.6563], ["Zn", 0.5115, 0.0229, 0.6465], ["Zn", 0.4314, 0.2996, 0.6475], ["Zn", 0.0182, 0.8321, 0.7884], ["O", 0.5409, 0.6571, 0.6294], ["Zn", 0.8297, 0.8402, 0.5929], ["O", 0.0076, 0.7898, 0.8564], ["O", 0.2778, 0.3328, 0.8794], ["Zn", 0.159, 0.0022, 0.5909], ["O", 0.9589, 0.6351, 0.913], ["O", 0.4224, 0.1464, 0.7737], ["Zn", 0.3011, 0.4993, 0.7942], ["N", 0.1624, 0.3439, 0.5767], ["Zn", 0.0382, 0.4154, 0.8313], ["Zn", 0.1848, 0.4069, 0.8981], ["Zn", 0.9282, 0.524, 0.6454], ["Zn", 0.7353, 0.3225, 0.7271], ["N", 0.2818, 0.9204, 0.894], ["Zn", 0.6546, 0.8542, 0.6452], ["N", 0.3146, 0.2401, 0.6798], ["Zn", 0.7104, 0.6381, 0.6421], ["O", 0.579, 0.4448, 0.7646], ["Zn", 0.995, 0.6803, 0.5925], ["O", 0.2613, 0.2502, 0.74], ["O", 0.0871, 0.4496, 0.7299], ["O", 0.1522, 0.5605, 0.8061], ["Zn", 0.9753, 0.8583, 0.647], ["O", 0.1387, 0.029, 0.6275], ["Zn", 0.3274, 0.7654, 0.8001], ["O", 0.4647, 0.211, 0.9197], ["Zn", 0.3485, 0.5276, 0.6326], ["O", 0.5001, 0.0106, 0.5745], ["O", 0.5878, 0.341, 0.7129], ["Y", 0.1467, 0.0825, 0.7105], ["Zn", 0.9997, 0.0775, 0.9075], ["Zn", 0.9996, 0.3137, 0.9431], ["Zn", 0.8628, 0.5372, 0.9458], ["Zn", 0.3303, 0.4922, 0.9542], ["O", 0.6631, 0.3947, 0.8134], ["O", 0.3116, 0.3399, 0.6269], ["N", 0.2546, 0.7064, 0.6917], ["O", 0.9053, 0.5233, 0.6827], ["O", 0.3304, 0.1555, 0.966], ["O", 0.9507, 0.0084, 0.8713], ["Zn", 0.552, 0.7944, 0.7596], ["Zn", 0.8703, 0.1066, 0.688], ["N", 0.4972, 0.4894, 0.9619], ["N", 0.7003, 0.6952, 0.8374], ["Zn", 0.4809, 0.3029, 0.7993], ["O", 0.6324, 0.4399, 0.6507], ["N", 0.1578, 0.3243, 0.9616], ["N", 0.3445, 0.672, 0.5772], ["N", 0.6419, 0.998, 0.6267], ["Zn", 0.2798, 0.753, 0.8968], ["Zn", 0.008, 0.5287, 0.888], ["O", 0.8335, 0.1697, 0.9643], ["N", 0.0935, 0.902, 0.6796], ["N", 0.4557, 0.699, 0.7908], ["Zn", 0.0635, 0.8006, 0.892], ["O", 0.3182, 0.8646, 0.6387], ["Zn", 0.5908, 0.5881, 0.7441], ["Zn", 0.492, 0.8285, 0.9554], ["Zn", 0.6702, 0.4992, 0.5834], ["Zn", 0.4464, 0.2755, 0.7461], ["Zn", 0.972, 0.2067, 0.8697], ["O", 0.1317, 0.0305, 0.9213], ["O", 0.2999, 0.0111, 0.7236], ["Zn", 0.6656, 0.6514, 0.955], ["O", 0.9892, 0.9992, 0.5753], ["O", 0.2824, 0.1143, 0.8516], ["Y", 0.3366, 0.839, 0.5973], ["O", 0.8397, 0.3786, 0.7588], ["O", 0.9248, 0.0946, 0.7729], ["O", 0.3269, 0.1701, 0.5754], ["Zn", 0.387, 0.6959, 0.7125], ["Zn", 0.3139, 0.9577, 0.8562], ["Zn", 0.746, 0.4561, 0.7792], ["O", 0.6855, 0.3518, 0.9628], ["O", 0.827, 0.6785, 0.5752], ["Zn", 0.664, 0.0053, 0.5901], ["Zn", 0.6666, 0.177, 0.9541], ["O", 0.1688, 0.8332, 0.9628], ["Zn", 0.6746, 0.3066, 0.6327], ["O", 0.0786, 0.9906, 0.8084], ["Zn", 0.3989, 0.9829, 0.756], ["O", 0.0589, 0.9509, 0.7555], ["O", 0.2316, 0.7993, 0.7704], ["Zn", 0.8287, 0.9992, 0.9572], ["N", 0.6693, 0.3327, 0.5772], ["Zn", 0.0026, 0.1754, 0.5833], ["Zn", 0.007, 0.8417, 0.95], ["Zn", 0.4429, 0.1789, 0.6939], ["Zn", 0.8153, 0.8468, 0.8557], ["Zn", 0.8202, 0.1445, 0.6371], ["Zn", 0.5067, 0.6717, 0.5907], ["O", 0.0619, 0.2622, 0.838], ["N", 0.8577, 0.3417, 0.6286], ["N", 0.9854, 0.2423, 0.9068], ["O", 0.3247, 0.3363, 0.8077], ["Zn", 0.1217, 0.6785, 0.8403], ["O", 0.7645, 0.1763, 0.7142], ["Zn", 0.2549, 0.2912, 0.8423], ["Y", 0.8174, 0.5789, 0.832], ["O", 0.925, 0.6358, 0.7926], ["Y", 0.932, 0.2372, 0.745], ["O", 0.9598, 0.0886, 0.7185], ["O", 0.007, 0.6672, 0.7293], ["O", 0.8127, 0.8373, 0.6301], ["Y", 0.3375, 0.0007, 0.9394], ["N", 0.4266, 0.5521, 0.7214], ["Zn", 0.254, 0.4325, 0.7403], ["O", 0.828, 0.1661, 0.5745], ["Zn", 0.0711, 0.5633, 0.7043], ["O", 0.2991, 0.8258, 0.8331], ["O", 0.5015, 0.5021, 0.5755], ["N", 0.1849, 0.5713, 0.9073], ["O", 0.9326, 0.6753, 0.6282], ["Y", 0.0608, 0.5648, 0.7665], ["N", 0.1603, 0.839, 0.5781], ["O", 0.6652, 0.8289, 0.9646], ["Zn", 0.2748, 0.8863, 0.6944], ["Zn", 0.7059, 0.4803, 0.6864], ["Zn", 0.378, 0.4062, 0.6984], ["O", 0.6707, 0.841, 0.5753], ["N", 0.9854, 0.1912, 0.6578], ["Zn", 0.1386, 0.8453, 0.7418], ["Zn", 0.5029, 0.3334, 0.9481], ["O", 0.993, 0.4833, 0.9616], ["Zn", 0.8403, 0.3436, 0.5905], ["Zn", 0.1652, 0.6221, 0.9438], ["Zn", 0.3216, 0.3359, 0.5892], ["O", 0.4844, 0.8885, 0.7363], ["Zn", 0.1698, 0.1654, 0.9525], ["Zn", 0.5825, 0.7051, 0.8148], ["O", 0.4792, 0.0375, 0.6825], ["Zn", 0.0803, 0.9822, 0.8439], ["O", 0.9954, 0.0001, 0.9664]]}, "structure_after_r2scan": {"lattice_angstrom": [[9.567, 5.524, 0.0], [-9.567, 5.524, 0.0], [0.0, 0.0, 52.055]], "sites_fractional": [["Ga", 0.0006, 0.5049, 0.5394], ["Ga", 0.1651, 0.8333, 0.5414], ["Ga", 0.9987, 0.0004, 0.5384], ["Ga", 0.1658, 0.3385, 0.5398], ["Ga", 0.3355, 0.6699, 0.5408], ["Ga", 0.3307, 0.1678, 0.5387], ["Ga", 0.4969, 0.5011, 0.5384], ["Ga", 0.6666, 0.8359, 0.5387], ["Ga", 0.4975, 0.0015, 0.5381], ["Ga", 0.6664, 0.3339, 0.5401], ["Ga", 0.834, 0.6711, 0.5387], ["Ga", 0.8312, 0.1695, 0.5379], ["N", 0.1681, 0.6696, 0.5272], ["N", 0.3302, 0.0007, 0.527], ["N", 0.1646, 0.1688, 0.5269], ["N", 0.3329, 0.5025, 0.5265], ["N", 0.5013, 0.8366, 0.5267], ["N", 0.4991, 0.3345, 0.527], ["N", 0.6656, 0.6684, 0.5269], ["N", 0.833, 0.0024, 0.5266], ["N", 0.6648, 0.1683, 0.5264], ["N", 0.8324, 0.503, 0.5271], ["N", 0.0001, 0.8353, 0.5268], ["N", 0.9979, 0.3367, 0.5267], ["Ga", 0.1673, 0.6674, 0.4899], ["Ga", 0.3322, 0.9995, 0.4895], ["Ga", 0.1666, 0.1674, 0.4894], ["Ga", 0.333, 0.5005, 0.4894], ["Ga", 0.4997, 0.8332, 0.4893], ["Ga", 0.5001, 0.3334, 0.4894], ["Ga", 0.6666, 0.6668, 0.4892], ["Ga", 0.8333, 0.0002, 0.4891], ["Ga", 0.6663, 0.1671, 0.4891], ["Ga", 0.8334, 0.5002, 0.4895], ["Ga", 0.0007, 0.8335, 0.4893], ["Ga", 0.0003, 0.3343, 0.4893], ["N", 0.0, 0.5, 0.4768], ["N", 0.1667, 0.8333, 0.4768], ["N", 0.0, 0.0, 0.4768], ["N", 0.1667, 0.3333, 0.4768], ["N", 0.3333, 0.6667, 0.4768], ["N", 0.3333, 0.1667, 0.4768], ["N", 0.5, 0.5, 0.4768], ["N", 0.6667, 0.8333, 0.4768], ["N", 0.5, 0.0, 0.4768], ["N", 0.6667, 0.3333, 0.4768], ["N", 0.8333, 0.6667, 0.4768], ["N", 0.8333, 0.1667, 0.4768], ["Ga", 0.0, 0.5, 0.4392], ["Ga", 0.1667, 0.8333, 0.4392], ["Ga", 0.0, 0.0, 0.4392], ["Ga", 0.1667, 0.3333, 0.4392], ["Ga", 0.3333, 0.6667, 0.4392], ["Ga", 0.3333, 0.1667, 0.4392], ["Ga", 0.5, 0.5, 0.4392], ["Ga", 0.6667, 0.8333, 0.4392], ["Ga", 0.5, 0.0, 0.4392], ["Ga", 0.6667, 0.3333, 0.4392], ["Ga", 0.8333, 0.6667, 0.4392], ["Ga", 0.8333, 0.1667, 0.4392], ["N", 0.1667, 0.6667, 0.4269], ["N", 0.3333, 1.0, 0.4269], ["N", 0.1667, 0.1667, 0.4269], ["N", 0.3333, 0.5, 0.4269], ["N", 0.5, 0.8333, 0.4269], ["N", 0.5, 0.3333, 0.4269], ["N", 0.6667, 0.6667, 0.4269], ["N", 0.8333, 1.0, 0.4269], ["N", 0.6667, 0.1667, 0.4269], ["N", 0.8333, 0.5, 0.4269], ["N", 0.0, 0.8333, 0.4269], ["N", 1.0, 0.3333, 0.4269], ["Ga", 0.1667, 0.6667, 0.3893], ["Ga", 0.3333, 1.0, 0.3893], ["Ga", 0.1667, 0.1667, 0.3893], ["Ga", 0.3333, 0.5, 0.3893], ["Ga", 0.5, 0.8333, 0.3893], ["Ga", 0.5, 0.3333, 0.3893], ["Ga", 0.6667, 0.6667, 0.3893], ["Ga", 0.8333, 1.0, 0.3893], ["Ga", 0.6667, 0.1667, 0.3893], ["Ga", 0.8333, 0.5, 0.3893], ["Ga", 0.0, 0.8333, 0.3893], ["Ga", 1.0, 0.3333, 0.3893], ["N", 0.0, 0.5, 0.377], ["N", 0.1667, 0.8333, 0.377], ["N", 0.0, 0.0, 0.377], ["N", 0.1667, 0.3333, 0.377], ["N", 0.3333, 0.6667, 0.377], ["N", 0.3333, 0.1667, 0.377], ["N", 0.5, 0.5, 0.377], ["N", 0.6667, 0.8333, 0.377], ["N", 0.5, 0.0, 0.377], ["N", 0.6667, 0.3333, 0.377], ["N", 0.8333, 0.6667, 0.377], ["N", 0.8333, 0.1667, 0.377], ["Ga", 0.0, 0.5, 0.3394], ["Ga", 0.1667, 0.8333, 0.3394], ["Ga", 0.0, 0.0, 0.3394], ["Ga", 0.1667, 0.3333, 0.3394], ["Ga", 0.3333, 0.6667, 0.3394], ["Ga", 0.3333, 0.1667, 0.3394], ["Ga", 0.5, 0.5, 0.3394], ["Ga", 0.6667, 0.8333, 0.3394], ["Ga", 0.5, 0.0, 0.3394], ["Ga", 0.6667, 0.3333, 0.3394], ["Ga", 0.8333, 0.6667, 0.3394], ["Ga", 0.8333, 0.1667, 0.3394], ["N", 0.1667, 0.6667, 0.3271], ["N", 0.3333, 1.0, 0.3271], ["N", 0.1667, 0.1667, 0.3271], ["N", 0.3333, 0.5, 0.3271], ["N", 0.5, 0.8333, 0.3271], ["N", 0.5, 0.3333, 0.3271], ["N", 0.6667, 0.6667, 0.3271], ["N", 0.8333, 1.0, 0.3271], ["N", 0.6667, 0.1667, 0.3271], ["N", 0.8333, 0.5, 0.3271], ["N", 0.0, 0.8333, 0.3271], ["N", 1.0, 0.3333, 0.3271], ["H", 0.3333, 1.0, 0.3075], ["H", 0.1667, 0.1667, 0.3075], ["H", 0.3333, 0.5, 0.3075], ["H", 0.5, 0.8333, 0.3075], ["H", 0.6667, 0.6667, 0.3075], ["H", 0.6667, 0.1667, 0.3075], ["H", 0.8333, 0.5, 0.3075], ["H", 0.0, 0.8333, 0.3075], ["H", 1.0, 0.3333, 0.3075], ["Ga", 0.0026, 0.4966, 0.9995], ["Ga", 0.1699, 0.8307, 0.9985], ["Ga", 0.0042, 0.9958, 0.0004], ["Ga", 0.1648, 0.3283, 0.9982], ["Ga", 0.3316, 0.6619, 0.9991], ["Ga", 0.334, 0.163, 0.0011], ["Ga", 0.4976, 0.4949, 0.9991], ["Ga", 0.666, 0.8305, 0.0013], ["Ga", 0.5004, 0.999, 0.9987], ["Ga", 0.6689, 0.3341, 0.0015], ["Ga", 0.8359, 0.6678, 0.9999], ["Ga", 0.8353, 0.1682, 0.0009], ["N", 0.1661, 0.6641, 0.0118], ["N", 0.3341, 0.996, 0.0122], ["N", 0.1668, 0.1639, 0.0123], ["N", 0.3316, 0.4952, 0.0122], ["N", 0.5, 0.832, 0.0121], ["N", 0.5009, 0.3311, 0.0126], ["N", 0.666, 0.6641, 0.0124], ["N", 0.836, 0.9991, 0.0116], ["N", 0.6674, 0.1653, 0.0123], ["N", 0.8373, 0.5002, 0.0123], ["N", 0.0046, 0.8318, 0.0123], ["N", 0.0013, 0.3318, 0.0123], ["Ga", 0.1667, 0.6666, 0.0494], ["Ga", 0.3333, 0.999, 0.0496], ["Ga", 0.1667, 0.1671, 0.0498], ["Ga", 0.333, 0.4994, 0.0494], ["Ga", 0.4993, 0.8331, 0.0497], ["Ga", 0.5, 0.3336, 0.05], ["Ga", 0.6662, 0.6657, 0.0498], ["Ga", 0.8339, 1.0, 0.0499], ["Ga", 0.6661, 0.166, 0.0499], ["Ga", 0.8345, 0.5005, 0.0498], ["Ga", 0.0012, 0.8331, 0.0498], ["Ga", 0.0011, 0.3339, 0.0498], ["N", 0.0, 0.5, 0.0622], ["N", 0.1667, 0.8333, 0.0622], ["N", 0.0, 0.0, 0.0622], ["N", 0.1667, 0.3333, 0.0622], ["N", 0.3333, 0.6667, 0.0622], ["N", 0.3333, 0.1667, 0.0622], ["N", 0.5, 0.5, 0.0622], ["N", 0.6667, 0.8333, 0.0622], ["N", 0.5, 0.0, 0.0622], ["N", 0.6667, 0.3333, 0.0622], ["N", 0.8333, 0.6667, 0.0622], ["N", 0.8333, 0.1667, 0.0622], ["Ga", 0.0, 0.5, 0.0998], ["Ga", 0.1667, 0.8333, 0.0998], ["Ga", 0.0, 0.0, 0.0998], ["Ga", 0.1667, 0.3333, 0.0998], ["Ga", 0.3333, 0.6667, 0.0998], ["Ga", 0.3333, 0.1667, 0.0998], ["Ga", 0.5, 0.5, 0.0998], ["Ga", 0.6667, 0.8333, 0.0998], ["Ga", 0.5, 0.0, 0.0998], ["Ga", 0.6667, 0.3333, 0.0998], ["Ga", 0.8333, 0.6667, 0.0998], ["Ga", 0.8333, 0.1667, 0.0998], ["N", 0.1667, 0.6667, 0.1121], ["N", 0.3333, 1.0, 0.1121], ["N", 0.1667, 0.1667, 0.1121], ["N", 0.3333, 0.5, 0.1121], ["N", 0.5, 0.8333, 0.1121], ["N", 0.5, 0.3333, 0.1121], ["N", 0.6667, 0.6667, 0.1121], ["N", 0.8333, 1.0, 0.1121], ["N", 0.6667, 0.1667, 0.1121], ["N", 0.8333, 0.5, 0.1121], ["N", 0.0, 0.8333, 0.1121], ["N", 1.0, 0.3333, 0.1121], ["Ga", 0.1667, 0.6667, 0.1497], ["Ga", 0.3333, 1.0, 0.1497], ["Ga", 0.1667, 0.1667, 0.1497], ["Ga", 0.3333, 0.5, 0.1497], ["Ga", 0.5, 0.8333, 0.1497], ["Ga", 0.5, 0.3333, 0.1497], ["Ga", 0.6667, 0.6667, 0.1497], ["Ga", 0.8333, 1.0, 0.1497], ["Ga", 0.6667, 0.1667, 0.1497], ["Ga", 0.8333, 0.5, 0.1497], ["Ga", 0.0, 0.8333, 0.1497], ["Ga", 1.0, 0.3333, 0.1497], ["N", 0.0, 0.5, 0.162], ["N", 0.1667, 0.8333, 0.162], ["N", 0.0, 0.0, 0.162], ["N", 0.1667, 0.3333, 0.162], ["N", 0.3333, 0.6667, 0.162], ["N", 0.3333, 0.1667, 0.162], ["N", 0.5, 0.5, 0.162], ["N", 0.6667, 0.8333, 0.162], ["N", 0.5, 0.0, 0.162], ["N", 0.6667, 0.3333, 0.162], ["N", 0.8333, 0.6667, 0.162], ["N", 0.8333, 0.1667, 0.162], ["Ga", 0.0, 0.5, 0.1996], ["Ga", 0.1667, 0.8333, 0.1996], ["Ga", 0.0, 0.0, 0.1996], ["Ga", 0.1667, 0.3333, 0.1996], ["Ga", 0.3333, 0.6667, 0.1996], ["Ga", 0.3333, 0.1667, 0.1996], ["Ga", 0.5, 0.5, 0.1996], ["Ga", 0.6667, 0.8333, 0.1996], ["Ga", 0.5, 0.0, 0.1996], ["Ga", 0.6667, 0.3333, 0.1996], ["Ga", 0.8333, 0.6667, 0.1996], ["Ga", 0.8333, 0.1667, 0.1996], ["N", 0.1667, 0.6667, 0.2119], ["N", 0.3333, 1.0, 0.2119], ["N", 0.1667, 0.1667, 0.2119], ["N", 0.3333, 0.5, 0.2119], ["N", 0.5, 0.8333, 0.2119], ["N", 0.5, 0.3333, 0.2119], ["N", 0.6667, 0.6667, 0.2119], ["N", 0.8333, 1.0, 0.2119], ["N", 0.6667, 0.1667, 0.2119], ["N", 0.8333, 0.5, 0.2119], ["N", 0.0, 0.8333, 0.2119], ["N", 1.0, 0.3333, 0.2119], ["H", 0.3333, 1.0, 0.2315], ["H", 0.1667, 0.1667, 0.2315], ["H", 0.3333, 0.5, 0.2315], ["H", 0.5, 0.8333, 0.2315], ["H", 0.6667, 0.6667, 0.2315], ["H", 0.6667, 0.1667, 0.2315], ["H", 0.8333, 0.5, 0.2315], ["H", 0.0, 0.8333, 0.2315], ["H", 1.0, 0.3333, 0.2315], ["O", 0.6886, 0.9228, 0.6822], ["N", 0.5064, 0.0016, 0.9617], ["N", 0.6942, 0.7903, 0.7408], ["O", 0.758, 0.6787, 0.6836], ["Y", 0.1588, 0.1595, 0.7775], ["Zn", 0.8735, 0.9277, 0.752], ["Zn", 0.1371, 0.182, 0.6433], ["N", 0.9609, 0.5548, 0.8537], ["Y", 0.3628, 0.2182, 0.8901], ["Zn", 0.1728, 0.5131, 0.5898], ["Zn", 0.9467, 0.7135, 0.6958], ["Zn", 0.6023, 0.0036, 0.7089], ["O", 0.159, 0.3637, 0.7697], ["Zn", 0.4961, 0.1764, 0.5892], ["Zn", 0.2492, 0.0087, 0.6538], ["Zn", 0.0504, 0.3813, 0.6429], ["N", 0.3305, 0.6591, 0.9626], ["N", 0.8364, 0.6718, 0.9636], ["Zn", 0.7095, 0.7966, 0.7042], ["N", 0.1891, 0.5503, 0.6282], ["O", 0.4773, 0.1664, 0.6276], ["O", 0.9984, 0.5109, 0.5754], ["Zn", 0.2301, 0.6923, 0.6525], ["Zn", 0.5077, 0.0115, 0.6469], ["Zn", 0.4309, 0.2992, 0.6465], ["Zn", 0.0609, 0.8401, 0.7879], ["O", 0.545, 0.6568, 0.6288], ["Zn", 0.832, 0.8409, 0.5932], ["O", 0.0401, 0.8541, 0.8584], ["O", 0.2961, 0.3656, 0.881], ["Zn", 0.1595, 0.9994, 0.5908], ["O", 0.9995, 0.7255, 0.9134], ["O", 0.3882, 0.1586, 0.7744], ["Zn", 0.2999, 0.5032, 0.7927], ["N", 0.1621, 0.3424, 0.5762], ["Zn", 0.0501, 0.4777, 0.8328], ["Zn", 0.1792, 0.4245, 0.8977], ["Zn", 0.9029, 0.5077, 0.6495], ["Zn", 0.7761, 0.3539, 0.7182], ["N", 0.3297, 0.9487, 0.8937], ["Zn", 0.6625, 0.8553, 0.6453], ["N", 0.3119, 0.2023, 0.6768], ["Zn", 0.7131, 0.6376, 0.6413], ["O", 0.5743, 0.4536, 0.7647], ["Zn", 0.995, 0.6753, 0.5932], ["O", 0.2691, 0.2505, 0.7335], ["O", 0.0873, 0.4471, 0.7297], ["O", 0.1536, 0.562, 0.8025], ["Zn", 0.9877, 0.847, 0.6463], ["O", 0.1337, 0.024, 0.6267], ["Zn", 0.3217, 0.7637, 0.8012], ["O", 0.4963, 0.2262, 0.9208], ["Zn", 0.351, 0.5318, 0.6327], ["O", 0.4973, 0.0075, 0.5742], ["O", 0.5872, 0.3335, 0.7132], ["Y", 0.1353, 0.062, 0.7097], ["Zn", 0.028, 0.1043, 0.9032], ["Zn", 0.002, 0.3179, 0.9432], ["Zn", 0.8441, 0.5124, 0.9543], ["Zn", 0.326, 0.4885, 0.9541], ["O", 0.6605, 0.3903, 0.811], ["O", 0.3104, 0.3413, 0.6266], ["N", 0.2473, 0.6925, 0.6887], ["O", 0.8787, 0.498, 0.6873], ["O", 0.3327, 0.1583, 0.9656], ["O", 0.9729, 0.0518, 0.8667], ["Zn", 0.5555, 0.8153, 0.7602], ["Zn", 0.8757, 0.1151, 0.6871], ["N", 0.4966, 0.4903, 0.962], ["N", 0.719, 0.7213, 0.8352], ["Zn", 0.4739, 0.3167, 0.7999], ["O", 0.6322, 0.4402, 0.6503], ["N", 0.1556, 0.3175, 0.9616], ["N", 0.3468, 0.6756, 0.5767], ["N", 0.6381, 0.9919, 0.6261], ["Zn", 0.2878, 0.7657, 0.8971], ["Zn", 0.01, 0.587, 0.8895], ["O", 0.8337, 0.1663, 0.964], ["N", 0.0925, 0.8842, 0.6797], ["N", 0.4551, 0.7049, 0.7906], ["Zn", 0.1169, 0.8845, 0.8925], ["O", 0.3062, 0.8798, 0.6389], ["Zn", 0.5853, 0.5944, 0.7432], ["Zn", 0.4915, 0.8272, 0.9552], ["Zn", 0.6699, 0.4995, 0.5839], ["Zn", 0.4542, 0.2879, 0.7447], ["Zn", 0.965, 0.2302, 0.8702], ["O", 0.1743, 0.0737, 0.9153], ["O", 0.3071, 0.0071, 0.7229], ["Zn", 0.664, 0.6554, 0.9551], ["O", 0.99, 0.9991, 0.575], ["O", 0.3274, 0.144, 0.8517], ["Y", 0.3349, 0.8395, 0.5982], ["O", 0.84, 0.3819, 0.7556], ["O", 0.936, 0.0938, 0.7721], ["O", 0.3265, 0.1694, 0.5751], ["Zn", 0.3684, 0.6405, 0.7007], ["Zn", 0.3543, 0.9841, 0.8565], ["Zn", 0.7382, 0.4456, 0.7758], ["O", 0.6796, 0.3388, 0.9651], ["O", 0.8286, 0.6775, 0.5754], ["Zn", 0.6625, 0.0037, 0.5897], ["Zn", 0.666, 0.1698, 0.9529], ["O", 0.1747, 0.8296, 0.9621], ["Zn", 0.6682, 0.2974, 0.6327], ["O", 0.0958, 0.9985, 0.807], ["Zn", 0.4038, 0.0084, 0.7584], ["O", 0.0644, 0.9517, 0.7523], ["O", 0.2233, 0.8133, 0.7727], ["Zn", 0.8431, 0.0035, 0.9555], ["N", 0.6685, 0.3326, 0.5769], ["Zn", 0.0016, 0.1744, 0.5838], ["Zn", 0.0006, 0.8091, 0.9465], ["Zn", 0.446, 0.1617, 0.6963], ["Zn", 0.8549, 0.8753, 0.8517], ["Zn", 0.8157, 0.142, 0.6369], ["Zn", 0.508, 0.6738, 0.5907], ["O", 0.08, 0.3327, 0.8435], ["N", 0.8534, 0.3393, 0.6289], ["N", 0.9842, 0.25, 0.9075], ["O", 0.3223, 0.3485, 0.8102], ["Zn", 0.1125, 0.7365, 0.844], ["O", 0.7788, 0.1856, 0.7111], ["Zn", 0.2607, 0.3432, 0.844], ["Y", 0.8067, 0.5833, 0.8274], ["O", 0.9253, 0.6381, 0.7905], ["Y", 0.9298, 0.2314, 0.7447], ["O", 0.9583, 0.0848, 0.7176], ["O", 0.0128, 0.6666, 0.729], ["O", 0.8206, 0.8354, 0.6304], ["Y", 0.3447, 0.01, 0.9378], ["N", 0.4296, 0.5326, 0.7162], ["Zn", 0.2562, 0.4307, 0.7376], ["O", 0.8276, 0.1662, 0.5744], ["Zn", 0.0695, 0.5591, 0.7039], ["O", 0.2963, 0.8411, 0.8325], ["O", 0.5017, 0.5027, 0.5752], ["N", 0.1698, 0.5851, 0.9079], ["O", 0.9282, 0.6604, 0.629], ["Y", 0.0537, 0.5663, 0.765], ["N", 0.1596, 0.8352, 0.5778], ["O", 0.672, 0.8356, 0.9637], ["Zn", 0.275, 0.8758, 0.6935], ["Zn", 0.6728, 0.4804, 0.6876], ["Zn", 0.3654, 0.3641, 0.6975], ["O", 0.6735, 0.841, 0.575], ["N", 0.9864, 0.199, 0.6563], ["Zn", 0.1494, 0.8458, 0.74], ["Zn", 0.5059, 0.3355, 0.9494], ["O", 0.9967, 0.4839, 0.9625], ["Zn", 0.8394, 0.3444, 0.5909], ["Zn", 0.168, 0.6414, 0.9449], ["Zn", 0.3223, 0.3361, 0.589], ["O", 0.5273, 0.9544, 0.7438], ["Zn", 0.1711, 0.1623, 0.9505], ["Zn", 0.5913, 0.7241, 0.8137], ["O", 0.4805, 0.022, 0.683], ["Zn", 0.1303, 0.0379, 0.8417], ["O", 0.0019, 0.9866, 0.9634]]}, "definitions": "The barrier for holes is the channel's valence edge less the insulator's, and that for electrons is the insulator's conduction edge less the channel's. By our own rule, the glass's valence edge passes over one filled level for every 20 anions, which in oxides usually puts it 0.2 to 0.7 eV under the highest, and with nitrogen can put it further. Its conduction edge passes over up to as many empty levels that are spread over fewer than ten atoms.", "run_times": ["r²SCAN and HSE06 on the channel's crystal (4 atoms): 11 s on 16 vCPUs (Intel Xeon).", "melt, quench and vibrations of the glass with PET-MAD, 6 runs (134 atoms): 2,686 to 6,058 s each on 4 vCPUs (AMD EPYC).", "r²SCAN relaxation of the glass in the DFT code, 6 runs (134 atoms): 223 to 582 s each on 16 vCPUs (Intel Xeon).", "levels of the glass in the DFT code, once with HSE06 and twice with dielectric-dependent PBE0, 6 runs (134 atoms): 601 to 1,921 s each on 16 vCPUs (AMD EPYC, Intel Xeon).", "melt and quench of the insulator on the channel with PET-MAD, 10 runs (327 atoms): 1,466 to 2,146 s each on 16 vCPUs (AMD EPYC).", "r²SCAN relaxation of the stack in the DFT code, 10 runs (417 atoms): 477 to 1,390 s each on 16 vCPUs (AMD EPYC, Intel Xeon)."]}